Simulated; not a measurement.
{"formula": "WFeB4", "space_group": "P-6m2", "property": "altermagnetism and spin splitting", "method": {"name": "r²SCAN", "program": "dft", "known_error": "Its classing of a given order agreed with a second analysis for all 137 antiferromagnets in our tests, so it is as sure as the calculated order and structure."}, "notes": ["The values leave out spin–orbit coupling.", "The remaining notes are on the crystal's structure and ground state.", "r²SCAN puts the magnetic metals Cr, Fe and Co too low in energy beside many of their compounds, so one that has been made can seem unstable, most of all where that element is among its competing phases.", "r²SCAN can give a metal moments that are too large, or that the real one lacks, and can choose the wrong order."], "structure": {"cell": {"a": 2.887, "c": 7.256}, "sites": [["W", "1a", 0, 0, 0], ["Fe", "1d", "1/3", "2/3", 0.5], ["B", "2g", 0, 0, 0.31], ["B", "2h", "1/3", "2/3", 0.2202]], "relaxed_in": "r²SCAN", "starting_structure": "a guess, made by putting other elements into another crystal's structure, and relaxing or resizing it with learned potentials"}, "values": {"is_altermagnet": false, "largest_spin_moment_within_a_sphere_μB": 1.57}, "ground_state": {"method": "r²SCAN", "program": "dft", "energy_above_hull_meV_per_atom": 113, "magnetic_order": "antiferromagnetic"}, "notes_on_the_results": {"notes": ["In the calculated order, spins are parallel out to 5.77 Å, and opposed in all of the Fe–Fe pairs at 7.26 Å and in none at 7.64 Å. The real crystal's pattern can be another.", "It isn't an altermagnet, since a translation takes one spin's atoms to the other's, which makes the two spins' bands the same at every k-point. None of the orders that were searched is one."]}}